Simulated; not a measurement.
{"material": "amorphous SiO₂/largely crystalline HfO₂ with an oxide layer of 75% Ge and 25% Ta", "family": "dipole layers between amorphous silica and largely crystalline hafnia", "design": {"dopant": "Ta", "codopant": "Ge", "share": 75}, "added_cations_1e14_per_cm2": {"Ge": 5.44, "Ta": 1.81}, "method": "Learned potentials made this structure. NEP89 quenched the two films, and PET-MAD relaxed them, and then, with every mass set to 25 u, melted the middle of the stack at 5000 K, held it at 3200 K for 4.5 ps, cooled it to 1400 K in 9 ps and then to 100 K, and relaxed it. r²SCAN at 500 eV (PAW, Γ point, dipole correction) then relaxed it for up to 12 steps, towards 0.12 eV/Å. Atoms tagged 0 stayed where the potentials put them, and those tagged 2 moved as one body. The undoped stacks' and crystalline oxides' values were calculated beforehand in the DFT code, with the same PAW files. A threshold shift is the vacuum step of a blank, which is the same stack with a layer of HfO₂, less this stack's.", "check_against_measurements": "This method missed its check: for six elements, differences between mean shifts were 0.32 V off, where 0.25 was allowed and predicting no change gives 0.44. That supports a large change's direction, and not its size. The other quantities are unchecked. No measured shift was compared for Ge.", "limits": "There is no silicon channel, gate metal or fixed charge, and the layer was put at the interface by hand. The potentials have no explicit long-range electrostatics. PET-MAD's energies favour large dipoles more than r²SCAN's do, so it probably exaggerates differences between layers. The slab's free faces can set its gap. The melt's height is fixed by an assumed volume for each oxide, which the added thickness mostly repeats.", "note": "This is one small glass. Its step scatters from glass to glass by 0.6 to 1.2 V, depending on the layer, so only the mean of many is a prediction. A state's shares are as the DFT code divides it among the atoms, and another division would give other shares.", "zero_of_the_shifts": "The blank only adds HfO₂ to HfO₂, which should shift nothing, yet its vacuum step lies 0.26 ± 0.05 V from that of the stack with no layer, for an unknown cause. So the zero of these shifts is unsure by about that much, and those from the blank were mostly more negative than the measured ones. This layer's mean shift is negative from the blank and positive from the stack with no layer, so the calculation doesn't show which way it moves a threshold.", "threshold_shift_of_all_cells_V": {"mean": -0.209, "standard_error": 0.072, "cells": 126, "mean_from_the_stack_with_no_layer": 0.06}, "r2SCAN": {"vacuum_step_hafnia_less_silica_eV": -0.963, "slab_gap_eV": 3.973, "highest_filled_state_shares": {"O": 0.96, "Si": 0.0, "Hf": 0.04, "Ta": 0.0, "Ge": 0.0}, "lowest_empty_state_shares": {"O": 0.47, "Si": 0.02, "Hf": 0.08, "Ta": 0.23, "Ge": 0.2}, "threshold_shift_V": -0.003, "largest_force_left_eV_per_angstrom": 0.091, "dopants": {"Ge": {"effective_coordination_number": 3.93, "oxygen_bond_angstrom": 1.759, "share_of_its_oxygens_on_Si": 0.3, "share_of_its_oxygens_on_Hf": 0.4}, "Ta": {"effective_coordination_number": 5.66, "oxygen_bond_angstrom": 1.991, "share_of_its_oxygens_on_Si": 0.0, "share_of_its_oxygens_on_Hf": 0.73}}, "Si_O_Si_bridges": 44, "oxygens_on_one_Si": 8, "O_O_bonds": 0}, "HSE06_on_that_structure": {"vacuum_step_hafnia_less_silica_eV": -1.052, "slab_gap_eV": 5.126}, "structure_from_the_learned_potentials": {"cell_angstrom": [10.5, 10.5, 29.0], "elements": "O Si Si Si O O O Si O O O O O O O Si O O Si Si O O Si O O Si O O Si O Si O Si O Si O O O Si O O O O O Si Si O O O Si O O O O Si O O Si O O O O O Si O Si O Si Si Si O O O O Hf O O O Hf Hf O Hf O Hf Hf O O Hf O O O O Hf O O O O Hf Hf O O O Hf O O Hf O O O O Hf O Hf Hf O O Hf Hf Hf O O O O O O O O O Hf O O Hf Hf Hf Hf O O O O Hf O O O O O Ta O O O Ge Ge Ge Ge O O Ge O Ta O O O O O O O Ge O O O", "tags": "0001010110010101001110110111000101111000000100001001010101111010110001011212121111122222121211121222222211212221121212112122121111212212112221111111111111111111111111111", "positions_angstrom": [[7.743, 0.365, 5.438], [9.655, 6.299, 8.057], [7.18, 1.645, 6.313], [7.148, 7.276, 12.652], [1.966, 5.513, 5.64], [3.97, 7.012, 12.163], [10.245, 7.582, 7.272], [2.128, 9.531, 10.294], [0.851, 10.231, 11.123], [6.762, 8.245, 5.243], [7.498, 1.3, 7.891], [9.997, 3.33, 9.029], [8.402, 5.485, 7.406], [6.0, 0.424, 11.825], [0.429, 5.288, 7.978], [10.394, 0.895, 11.832], [3.124, 0.401, 6.664], [3.268, 7.054, 7.402], [2.436, 7.398, 12.421], [4.848, 6.084, 11.168], [4.248, 3.193, 13.93], [9.973, 4.476, 5.686], [3.701, 3.4, 12.403], [2.195, 0.09, 16.299], [5.882, 6.712, 7.231], [9.661, 4.597, 10.024], [7.474, 8.824, 12.328], [7.321, 9.883, 9.907], [1.796, 0.036, 7.534], [5.55, 1.588, 6.114], [4.544, 6.226, 7.989], [1.989, 8.08, 11.034], [3.195, 3.532, 8.081], [9.285, 6.168, 9.605], [0.912, 4.699, 12.411], [5.75, 4.304, 15.818], [0.502, 4.858, 10.877], [1.057, 1.199, 8.429], [6.973, 10.341, 8.44], [4.412, 6.795, 5.104], [4.245, 4.676, 7.606], [9.366, 8.758, 5.252], [4.045, 2.17, 8.189], [4.571, 6.352, 9.595], [7.913, 9.271, 5.832], [8.308, 4.665, 6.009], [7.144, 5.593, 5.205], [2.264, 9.379, 8.58], [6.371, 6.526, 11.423], [2.872, 6.86, 5.824], [5.365, 10.351, 8.082], [4.464, 4.563, 11.57], [7.734, 9.245, 7.481], [3.569, 10.181, 10.695], [6.051, 6.814, 5.619], [2.274, 3.409, 9.46], [7.751, 3.126, 5.983], [7.41, 10.196, 11.486], [1.762, 7.801, 16.616], [0.462, 2.13, 10.951], [2.382, 8.071, 13.976], [1.903, 3.441, 7.069], [8.566, 6.479, 12.734], [0.908, 4.65, 6.546], [1.48, 6.164, 12.788], [4.365, 0.478, 11.883], [0.64, 10.018, 6.563], [0.274, 8.526, 6.072], [4.538, 0.976, 7.231], [0.875, 2.507, 9.412], [1.712, 7.989, 5.434], [9.837, 0.225, 15.782], [4.393, 8.215, 15.908], [2.312, 5.797, 22.075], [5.015, 9.208, 19.829], [10.285, 2.302, 21.868], [3.839, 10.401, 13.287], [2.313, 9.298, 22.078], [2.136, 0.547, 18.246], [2.168, 4.048, 18.399], [8.905, 8.9, 17.954], [4.817, 5.724, 19.66], [9.001, 0.594, 19.724], [3.778, 9.296, 23.475], [6.443, 0.553, 22.373], [7.558, 2.304, 22.076], [5.03, 5.802, 21.891], [6.443, 7.551, 22.374], [7.257, 7.783, 16.52], [5.073, 0.55, 23.848], [0.5, 5.274, 17.954], [7.889, 4.053, 23.892], [9.909, 9.343, 19.788], [3.287, 9.424, 18.792], [1.04, 4.144, 20.214], [7.555, 9.303, 22.078], [8.198, 5.004, 15.522], [3.778, 2.296, 23.475], [9.035, 2.301, 23.456], [10.328, 7.552, 23.823], [7.887, 0.554, 23.891], [10.284, 5.8, 21.868], [3.777, 5.796, 23.473], [5.03, 9.302, 21.892], [0.935, 7.45, 20.13], [5.729, 6.784, 15.846], [2.63, 7.546, 23.891], [5.878, 0.537, 20.352], [2.63, 4.046, 23.891], [5.074, 7.548, 23.848], [1.199, 0.546, 22.356], [6.204, 4.193, 20.252], [9.896, 5.592, 19.75], [1.198, 4.046, 22.353], [1.086, 0.506, 20.213], [2.63, 0.546, 23.896], [5.348, 2.444, 19.739], [9.035, 5.8, 23.456], [10.106, 2.222, 19.814], [5.857, 6.287, 17.987], [10.329, 4.048, 23.824], [9.848, 7.139, 15.817], [10.326, 0.551, 23.824], [5.074, 4.05, 23.849], [3.125, 5.876, 18.272], [5.031, 2.303, 21.892], [10.191, 3.262, 15.866], [8.876, 7.486, 19.957], [2.302, 7.67, 18.717], [6.454, 2.073, 18.062], [2.313, 2.295, 22.077], [10.296, 8.966, 16.522], [1.198, 7.547, 22.353], [9.034, 9.301, 23.456], [3.662, 9.882, 15.174], [7.557, 5.802, 22.076], [6.328, 7.613, 20.078], [8.994, 3.85, 19.758], [7.888, 7.551, 23.89], [6.443, 4.052, 22.374], [10.284, 9.301, 21.868], [3.034, 3.411, 16.652], [7.908, 2.07, 15.011], [8.666, 5.931, 17.989], [5.084, 0.578, 15.852], [9.961, 5.282, 16.25], [2.127, 3.682, 12.631], [0.801, 9.369, 18.261], [8.8, 0.523, 11.672], [8.478, 4.746, 12.573], [2.24, 6.774, 15.275], [4.018, 4.032, 15.422], [9.703, 1.79, 14.996], [8.42, 4.13, 10.95], [7.061, 4.012, 13.27], [7.211, 3.672, 14.986], [3.813, 3.832, 19.561], [7.553, 7.417, 18.354], [10.491, 1.337, 13.419], [1.164, 5.397, 15.307], [10.061, 4.284, 13.233], [6.036, 9.594, 18.131], [3.758, 5.807, 15.194], [1.036, 2.283, 18.295], [6.297, 7.069, 13.988], [5.596, 0.68, 17.491], [3.805, 7.446, 20.103], [4.042, 1.292, 18.442], [3.961, 2.021, 11.647]]}, "structure_after_r2SCAN": {"cell_angstrom": [10.5, 10.5, 29.0], "elements": "O Si Si Si O O O Si O O O O O O O Si O O Si Si O O Si O O Si O O Si O Si O Si O Si O O O Si O O O O O Si Si O O O Si O O O O Si O O Si O O O O O Si O Si O Si Si Si O O O O Hf O O O Hf Hf O Hf O Hf Hf O O Hf O O O O Hf O O O O Hf Hf O O O Hf O O Hf O O O O Hf O Hf Hf O O Hf Hf Hf O O O O O O O O O Hf O O Hf Hf Hf Hf O O O O Hf O O O O O Ta O O O Ge Ge Ge Ge O O Ge O Ta O O O O O O O Ge O O O", "tags": "0001010110010101001110110111000101111000000100001001010101111010110001011212121111122222121211121222222211212221121212112122121111212212112221111111111111111111111111111", "positions_angstrom": [[7.743, 0.365, 5.438], [9.655, 6.299, 8.057], [7.18, 1.645, 6.313], [7.463, 7.153, 12.55], [1.966, 5.513, 5.64], [4.254, 6.844, 12.163], [10.245, 7.582, 7.272], [2.332, 9.493, 10.284], [1.076, 10.195, 11.091], [6.762, 8.245, 5.243], [7.498, 1.3, 7.891], [10.069, 3.33, 9.041], [8.402, 5.485, 7.406], [6.227, 0.346, 11.869], [0.429, 5.288, 7.978], [10.607, 0.814, 11.819], [3.124, 0.401, 6.664], [3.268, 7.054, 7.402], [2.751, 7.326, 12.432], [5.117, 5.996, 11.094], [4.63, 3.153, 13.793], [9.973, 4.476, 5.686], [4.02, 3.341, 12.297], [2.792, -0.24, 16.287], [5.882, 6.712, 7.231], [9.781, 4.601, 10.046], [7.727, 8.712, 12.232], [7.423, 9.898, 9.882], [1.796, 0.036, 7.534], [5.55, 1.588, 6.114], [4.544, 6.226, 7.989], [2.292, 8.069, 11.083], [3.195, 3.532, 8.081], [9.325, 6.144, 9.612], [1.201, 4.678, 12.349], [6.291, 4.081, 15.846], [0.647, 4.88, 10.859], [1.057, 1.199, 8.429], [6.973, 10.341, 8.44], [4.412, 6.795, 5.104], [4.245, 4.676, 7.606], [9.366, 8.758, 5.252], [4.045, 2.17, 8.189], [4.678, 6.37, 9.58], [7.913, 9.271, 5.832], [8.308, 4.665, 6.009], [7.144, 5.593, 5.205], [2.264, 9.379, 8.58], [6.639, 6.444, 11.326], [2.872, 6.86, 5.824], [5.365, 10.351, 8.082], [4.816, 4.436, 11.402], [7.734, 9.245, 7.481], [3.797, 10.127, 10.625], [6.051, 6.814, 5.619], [2.314, 3.405, 9.463], [7.751, 3.126, 5.983], [7.62, 10.125, 11.466], [2.478, 7.513, 16.648], [0.572, 2.099, 10.958], [2.85, 7.898, 14.028], [1.903, 3.441, 7.069], [8.885, 6.372, 12.645], [0.908, 4.65, 6.546], [1.712, 6.156, 12.744], [4.592, 0.387, 11.846], [0.64, 10.018, 6.563], [0.274, 8.526, 6.072], [4.538, 0.976, 7.231], [0.925, 2.494, 9.42], [1.712, 7.989, 5.434], [10.507, 0.02, 15.796], [5.075, 8.071, 15.915], [3.188, 5.551, 22.009], [5.853, 8.994, 19.748], [11.161, 2.056, 21.803], [4.092, 10.258, 13.235], [3.189, 9.052, 22.012], [2.888, 0.305, 18.241], [2.945, 3.812, 18.356], [9.673, 8.638, 17.904], [5.606, 5.444, 19.613], [9.821, 0.328, 19.697], [4.654, 9.05, 23.41], [7.319, 0.307, 22.308], [8.434, 2.058, 22.01], [5.906, 5.556, 21.825], [7.319, 7.305, 22.308], [7.972, 7.534, 16.458], [5.949, 0.304, 23.782], [1.264, 5.008, 17.873], [8.765, 3.807, 23.826], [10.69, 9.059, 19.755], [4.068, 9.221, 18.81], [1.871, 3.91, 20.161], [8.431, 9.057, 22.013], [8.793, 4.819, 15.562], [4.654, 2.05, 23.41], [9.911, 2.056, 23.39], [11.203, 7.306, 23.757], [8.763, 0.308, 23.825], [11.16, 5.555, 21.802], [4.653, 5.55, 23.407], [5.906, 9.056, 21.826], [1.776, 7.201, 20.093], [6.365, 6.614, 15.846], [3.506, 7.3, 23.826], [6.73, 0.306, 20.269], [3.506, 3.801, 23.825], [5.95, 7.302, 23.783], [2.074, 0.301, 22.29], [7.033, 3.94, 20.171], [10.721, 5.334, 19.703], [2.074, 3.8, 22.288], [1.923, 0.288, 20.162], [3.506, 0.3, 23.83], [6.178, 2.201, 19.65], [9.911, 5.554, 23.39], [10.909, 1.965, 19.77], [6.63, 6.041, 17.952], [11.205, 3.802, 23.758], [10.6, 6.921, 15.802], [11.202, 0.305, 23.758], [5.95, 3.804, 23.784], [3.909, 5.626, 18.248], [5.907, 2.057, 21.827], [10.787, 3.041, 15.861], [9.709, 7.199, 19.898], [3.129, 7.448, 18.69], [7.193, 1.862, 17.904], [3.189, 2.049, 22.012], [11.086, 8.761, 16.486], [2.074, 7.302, 22.288], [9.91, 9.055, 23.39], [4.242, 9.666, 15.117], [8.433, 5.556, 22.011], [7.204, 7.442, 19.985], [9.816, 3.605, 19.752], [8.764, 7.305, 23.824], [7.319, 3.806, 22.308], [11.159, 9.055, 21.803], [3.66, 3.163, 16.571], [8.457, 1.851, 15.131], [9.433, 5.639, 17.942], [5.652, 0.408, 15.744], [10.62, 5.039, 16.224], [2.462, 3.704, 12.476], [1.568, 9.118, 18.254], [9.021, 0.42, 11.673], [8.82, 4.629, 12.647], [2.81, 6.526, 15.253], [4.585, 3.873, 15.348], [10.237, 1.57, 15.039], [8.617, 4.062, 11.02], [7.51, 3.803, 13.413], [7.791, 3.463, 15.111], [4.627, 3.572, 19.492], [8.349, 7.15, 18.277], [10.826, 1.185, 13.392], [1.8, 5.113, 15.199], [10.429, 4.2, 13.254], [6.739, 9.419, 17.99], [4.371, 5.656, 15.212], [1.806, 2.042, 18.249], [6.701, 6.904, 13.931], [6.279, 0.489, 17.353], [4.674, 7.209, 20.028], [4.79, 1.086, 18.374], [4.178, 1.922, 11.591]]}, "run_times": ["melt and quench of 2 cells with the learned potential PET-MAD, 64 runs (169 atoms): 2,138 to 6,758 s each on 4 vCPUs (AMD EPYC, Intel Xeon).", "r²SCAN relaxation, 127 runs (169 atoms): 109 to 902 s each on 16 vCPUs (AMD EPYC, Intel Xeon).", "HSE06 single point, 4 runs (169 atoms): 449 to 876 s each on 16 vCPUs (AMD EPYC, Intel Xeon)."]}